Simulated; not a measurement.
{"formula": "C9H7BrO2", "space_group": "P1", "property": "band gap", "method": {"name": "HSE06, without phonons or spin–orbit coupling, but for the values that name the coupling", "program": "dft", "known_error": ""}, "notes": ["Coordinates of k are in the reciprocal axes of the conventional cell."], "structure": {"cell": {"a": 6.141, "b": 6.65, "c": 9.282, "alpha": 95.5, "beta": 93.64, "gamma": 91.13}, "sites": [["C", "1a", 0, 0, 0], ["C", "1a", 0.0005, 0.2182, 0.0445], ["C", "1a", 0.0131, 0.8507, 0.0877], ["C", "1a", 0.0443, 0.8785, 0.2499], ["C", "1a", 0.2024, 0.2198, 0.2836], ["C", "1a", 0.227, 0.0271, 0.3066], ["C", "1a", 0.2258, 0.3632, 0.6554], ["C", "1a", 0.2763, 0.566, 0.6066], ["C", "1a", 0.43, 0.262, 0.7172], ["C", "1a", 0.4799, 0.3234, 0.8785], ["C", "1a", 0.4942, 0.5422, 0.922], ["C", "1a", 0.496, 0.6613, 0.6716], ["C", "1a", 0.4964, 0.691, 0.8337], ["C", "1a", 0.6266, 0.3175, 0.6377], ["C", "1a", 0.6582, 0.5097, 0.6143], ["C", "1a", 0.7964, 0.1811, 0.2712], ["C", "1a", 0.8434, 0.9755, 0.3173], ["C", "1a", 0.9925, 0.2789, 0.2065], ["H", "1a", 0.0036, 0.6952, 0.0391], ["H", "1a", 0.0674, 0.7336, 0.2926], ["H", "1a", 0.1022, 0.3806, 0.7354], ["H", "1a", 0.1532, 0.2675, 0.5619], ["H", "1a", 0.3268, 0.3355, 0.3167], ["H", "1a", 0.3674, 0.9714, 0.3661], ["H", "1a", 0.4016, 0.0991, 0.7075], ["H", "1a", 0.4993, 0.8468, 0.8817], ["H", "1a", 0.5195, 0.8058, 0.6282], ["H", "1a", 0.6536, 0.1675, 0.1935], ["H", "1a", 0.7365, 0.199, 0.6046], ["H", "1a", 0.7501, 0.2773, 0.3657], ["H", "1a", 0.7893, 0.5649, 0.5542], ["H", "1a", 0.9763, 0.4422, 0.2171], ["O", "1a", 0.0054, 0.3459, 0.9587], ["O", "1a", 0.1628, 0.6473, 0.519], ["O", "1a", 0.5044, 0.1967, 0.9644], ["O", "1a", 0.7414, 0.8935, 0.4038], ["Br", "1a", 0.5158, 0.616, 0.1264], ["Br", "1a", 0.9824, 0.9273, 0.7954]], "relaxed_in": "r²SCAN+rVV10", "starting_structure": "a measured one from the Crystallography Open Database"}, "values": {"band_gap_eV": 3.62, "gap_type": "indirect", "valence_top_at": "zone-boundary point k = (0.5, 0.5, −0.5)", "conduction_bottom_at": "zone-boundary point k = (0, 0.5, 0)", "least_direct_gap_eV": 3.7, "least_direct_gap_at": "zone-boundary point k = (0, 0.5, −0.5)", "band_gap_with_spin_orbit_eV": 3.62}, "ground_state": {"method": "r²SCAN+rVV10", "program": "dft", "energy_above_hull_meV_per_atom": 306, "band_gap_eV": 2.54, "magnetic_order": "none"}, "notes_on_the_results": {"notes": ["Spin–orbit coupling doesn't change the gap in r²SCAN on this structure, and so is taken not to change HSE06's."]}, "run_times": {"this_property": ["HSE06 single point with band energies (38 atoms, 30 k-points, bands at 6 k-points): 59 s on 16 vCPUs (Intel Xeon).", "r²SCAN single point, 2 runs (38 atoms): 5 s (24 k-points) and 21 s (108 k-points) on 16 vCPUs.", "r²SCAN single point with band energies, 3 runs (38 atoms, 24 k-points): from 11 s (bands at 51 k-points) to 47 s (bands at 126 k-points) on 16 vCPUs, summing to 73 s.", "r²SCAN+SOC single point with band energies (38 atoms, 24 k-points, with a search for the band edges over many further k-points): 1.9 min on 16 vCPUs (Intel Xeon).", "Together these used 73 vCPU-minutes.", "Of these, the runs added for a study of the band edges with spin–orbit coupling (methods run: r²SCAN, r²SCAN+SOC) used 57 vCPU-minutes.", "A calculation may also rest on runs that weren't added for it."]}}